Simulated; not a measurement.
{"step": "Al(N(CH3)2)2* → Al(N(CH3)2)* + N(CH3)2*", "face": "θ-CuAl₂(101)", "about": "Part of a network of reactions for the thermal atomic layer deposition of CuAl2 on itself. The slab was cut from the crystal at rev-vdW-DF2's lattice (a = 6.044, c = 4.870 Å), and is 6.3 Å thick, with its lowest 42% of atoms held and Al and Cu outermost. In rev-vdW-DF2 its surface energy is 20% above that of the lowest face that was tried, (001), at chemical potentials midway between those of the film's equilibria with its two neighbouring solids. In rev-vdW-DF2's tests of this slab with Cl, CO and an adatom, a finer k-mesh than the energies' moved an energy of adsorption by up to 0.03 eV (2.5%), a wider cell (where the site was the same) by 0.01 eV (1.1%), and more held layers by 0.11 eV (10.4%), where the percentages are of those energies' mean size. By rev-vdW-DF2's static energies this ending would take up more Al even at the film's Al-poor limit, so a lone fragment here binds to a face that would probably be partly covered. The film is taken to be this form of the crystal, though it may grow in another, or be amorphous.", "method": "Plane-wave PAW DFT in our DFT code. rev-vdW-DF2 made the structures and vibrations, from starts that learned potentials proposed, and r²SCAN+rVV10, optB88-vdW and RPBE are single points on those structures. optB88-vdW is close kin to rev-vdW-DF2, so their agreement shows little, and RPBE has no dispersion, so it binds large fragments too weakly. A star marks what is adsorbed. Each fragment is alone in its cell on a clean face, where a film that grows is crowded and rough. Energies are electronic, with no zero-point energy unless they say so. The slab is Al48Cu24, with its lowest 30 atoms held, in a cell of 1.41 nm² by 25 Å, with a dipole correction. Its k-mesh is 2×2 shifted for structures and 3×3 shifted for energies, which are extrapolated from a Gaussian smearing of 0.2 eV. Each energy had a search for lower electronic states. rev-vdW-DF2's also tested for a magnet, and the other methods have spin only where it found one. Wavenumbers are with the slab held still, so by the reduced mass the stretch of a bond to one of its atoms is too low, by up to about half where that atom is much the lighter. Reactants and products are each at their lowest found, and apart, from runs that aren't among those timed here. Atoms count as bonded within 1.22 times the sum of their covalent radii plus 0.1 Å, and hollows of different stacking aren't told apart.", "search": "The learned potential PET-MAD began 18 scans and 40 guesses with the bonds half made, and refined the lowest, which it also tried at 24 other places. Another learned potential climbed from 32 copies of the lowest tops. DFT tried 2 of the lowest paths, and a lower one may exist. Moves between sites and conformers are taken to be faster than the step. One calculator jumped between all these structures, which is the likely cause of any warning on its trajectory's energy.", "known_errors": ["Against 15 barriers of small molecules on Ru, Rh, Ir and NiAl, derived from measurements (three are those of functionals that match molecular beams, one of them RPBE), the mean absolute error was 0.41 eV (46% of the mean size) in rev-vdW-DF2, 0.50 (55%) in r²SCAN+rVV10, 0.35 (39%) in optB88-vdW and 0.16 (18%) in RPBE. On average rev-vdW-DF2 put the 7 from the gas 0.56 eV (77%) too low, the 5 splittings on the surface 0.29 eV (31%) too low and the 3 recombinations 0.28 eV (22%) too high. In rev-vdW-DF2, 29 differences between them of over 0.2 eV (0.87 on average) were 58% off, and 86% had the right sign. So rev-vdW-DF2 missed our pass mark (0.2 eV and 25%, with differences under 50% off and 85% right in sign). RPBE met it. Trends between faces are barely tested. No measured case had a halogen, a precursor or a large ligand, or was on Mo or a silicide.", "In all 26 whole reactions that were checked against tabulated enthalpies (of metal halides, carbonyls and RuO₄), all four methods put the way from the gaseous precursor to the film too far uphill, by a mean 1.6 to 1.9 eV a molecule (47% to 57% of the mean size). Their spread doesn't show this error, and how it's shared among the steps is unknown.", "A random 162 steps were searched again on PET-MAD alone, about three times as hard and from another seed. In rev-vdW-DF2 its top was over 0.1 eV lower (about 14% of a typical barrier) in 24, and that much higher in 11. Only 10 of the lower ones were converged saddles that lead to the products, and those were at most 0.5 eV lower.", "As a test of the program alone, VASP made r²SCAN+rVV10 single points on the same structures for 1099 steps of smaller fragments without spin. Its barriers differed from our DFT code's by a mean 0.004 eV (0.6% of their mean size), and by at most 0.03."], "outcome": "The top is a saddle that was converged on DFT's forces, with a negative curvature along its mode. DFT relaxations from its two sides gave the structures before and after it. Those could stop at 0.05 eV/Å, so either may be a shelf and no true minimum.", "top_above_the_reactants_eV": {"rev-vdW-DF2": 0.39, "r²SCAN+rVV10": 0.49, "optB88-vdW": 0.38, "RPBE": 0.21, "range": "0.28 eV, 76% of their mean size (0.11 eV without RPBE)"}, "reaction_energy_eV": {"rev-vdW-DF2": -0.12, "r²SCAN+rVV10": -0.28, "optB88-vdW": -0.08, "RPBE": -0.19, "range": "0.20 eV, 119% of their mean size (0.20 eV without RPBE)", "signs": "agree"}, "rates": {"about": "By transition-state theory, at kT/h over the highest in free energy of the top and the two sides, with no tunnelling, diffusion or count of equivalent paths. Where two fragments meet, a constant is per site, and is to be multiplied by both coverages. The adsorbate's atoms vibrate harmonically on a rigid slab, with imaginary modes and those under 50 cm⁻¹ raised to that, which understates the entropy of what is loosely bound.", "°C": [200, 300, 400], "forward": {"rev-vdW-DF2_zero_point_change_to_the_top_eV": -0.04, "rev-vdW-DF2_prefactor_over_the_top_at_300_°C_per_s": "1.2e+13", "log10_rate_constant_per_s": {"rev-vdW-DF2": [9.3, 10.0, 10.5], "r²SCAN+rVV10": [8.2, 9.1, 9.7], "optB88-vdW": [9.4, 10.1, 10.6], "RPBE": [11.3, 11.6, 11.9], "range": [3.1, 2.5, 2.2], "range_without_RPBE": [1.2, 1.0, 0.9]}}, "backward": {"rev-vdW-DF2_zero_point_change_to_the_top_eV": -0.03, "rev-vdW-DF2_prefactor_over_the_top_at_300_°C_per_s": "8.5e+12", "log10_rate_constant_per_s": {"rev-vdW-DF2": [7.8, 8.7, 9.4], "r²SCAN+rVV10": [5.0, 6.4, 7.4], "optB88-vdW": [8.3, 9.1, 9.7], "RPBE": [9.0, 9.7, 10.2], "range": [4.0, 3.3, 2.8], "range_without_RPBE": [3.3, 2.7, 2.3]}}}, "in_rev-vdW-DF2": {"apart": {"Al(N(CH3)2)2*": "Al to 4 Al and 1 Cu; N to 1 Al (×2)", "Al(N(CH3)2)*": "Al to 5 Al and 1 Cu; N to 1 Al", "N(CH3)2*": "N to 1 Al and 1 Cu"}, "along_the_path": {"before": {"eV_against_the_top_on_the_structures_mesh": -0.4, "parting_Al1–N6_Å": 2.0, "bonded": "Al to 4 Al and 1 Cu; N to 1 Al (×2)"}, "top": {"eV_against_the_top_on_the_structures_mesh": 0.0, "parting_Al1–N6_Å": 2.91, "bonded": "Al to 4 Al and 1 Cu; N to 1 Al (×2)"}, "after": {"eV_against_the_top_on_the_structures_mesh": -0.11, "parting_Al1–N6_Å": 3.71, "bonded": "Al to 5 Al and 1 Cu; N to 1 Al (×2)"}}, "at_the_top": {"bonds_to_the_slab_Å": {"Al1–Cu(s)": [2.4], "Al1–Al(s)": [2.71, 2.73, 2.73, 3.0], "N6–Al(s)": [1.87], "N15–Al(s)": [2.08]}, "own_bonds_Å": {"C2–N6": 1.46, "N6–C7": 1.46, "Al1–N15": 1.95, "C11–N15": 1.49, "N15–C16": 1.49}, "bader_charge_e": -0.62, "bader_charges_e": {"Al1": 1.04, "C2": 0.33, "N6": -1.37, "C7": 0.33, "C11": 0.28, "N15": -1.51, "C16": 0.28}, "work_function_eV": {"clean": 4.6, "with_it": 3.81}, "d_band_centre_of_the_bonded_atoms_when_clean_eV": -3.3, "largest_move_of_a_slab_atom_Å": 0.82, "wavenumbers_cm-1": "56i 75 84 95 112 129 151 181 188 199 218 228 233 250 271 282 284 335 400 495 509 866 918 1007 1035 1067 1074 1080 1108 1131 1137 1195 1216 1381 1382 1401 1408 1410 1412 1422 1432 1434 1436 1450 1454 2857 2863 2900 2903 2903 2908 2948 2950 2963 2967 2992 2997", "structure_Å": "Al1 0.00 0.00 0.75; C2 2.59 1.64 2.68; H3 3.04 0.84 2.07; H4 2.28 1.21 3.65; H5 3.37 2.40 2.88; N6 1.44 2.21 1.98; C7 0.71 3.14 2.82; H8 0.41 2.65 3.77; H9 1.31 4.03 3.08; H10 -0.20 3.49 2.31; C11 -2.06 -0.52 2.69; H12 -2.65 0.21 2.13; H13 -2.75 -1.24 3.16; H14 -1.50 0.00 3.49; N15 -1.12 -1.23 1.78; C16 -0.35 -2.22 2.58; H17 0.35 -2.77 1.95; H18 0.22 -1.72 3.39; H19 -1.04 -2.95 3.04; Al(s) 0.07 -0.26 -1.96; Al(s) -1.89 1.27 -0.72; Cu(s) 2.12 -0.37 -0.32; Al(s) 1.28 2.32 0.12; Al(s) -2.12 -2.02 0.14"}}, "notes_on_the_results": {"doubts": ["The top moves an atom of the slab by 0.82 Å, so it doesn't simply lie on the face as that was cut."]}, "run_times": ["a search for a fragment's poses with the learned potential PET-MAD (91 atoms): 1,201 s on 16 vCPUs (Intel Xeon).", "a search for a step's saddles with the learned potential PET-MAD (91 atoms): 817 s on 16 vCPUs (AMD EPYC).", "rev-vdW-DF2 search for a saddle and its ends in our DFT code, with the learned potential PET-MAD choosing the steps, 2 runs (91 atoms): 472 to 877 s each on 16 vCPUs (Intel Xeon).", "rev-vdW-DF2 relaxation of a slab in our DFT code (72 atoms): 53 s on 16 vCPUs (Intel Xeon).", "rev-vdW-DF2 single point on a slab in our DFT code, with a search for lower electronic states, 3 runs (72 to 91 atoms): 18 to 295 s each on 16 vCPUs (AMD EPYC, Intel Xeon).", "r²SCAN+rVV10 single point on a slab in our DFT code, with a search for lower electronic states, 2 runs (72 to 91 atoms): 322 to 551 s each on 16 vCPUs (Intel Xeon).", "optB88-vdW single point on a slab in our DFT code, with a search for lower electronic states, 2 runs (72 to 91 atoms): 32 to 62 s each on 16 vCPUs (Intel Xeon).", "RPBE single point on a slab in our DFT code, with a search for lower electronic states, 2 runs (72 to 91 atoms): 27 to 30 s each on 16 vCPUs (AMD EPYC).", "searches for saddles and their ends with a learned potential, and not DFT (91 atoms): 38 s on one shared H100.", "rev-vdW-DF2 force constants of an adsorbate by finite differences in our DFT code, 4 runs (91 atoms): 369 to 1,067 s each on 16 vCPUs (AMD EPYC, Intel Xeon)."]}